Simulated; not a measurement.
{"formula": "MgNb4O10", "space_group": "P1", "property": "spin–orbit splittings at the band edges", "method": {"name": "r²SCAN with spin–orbit coupling", "program": "dft", "known_error": "In our tests on 11 semiconductors with no atom heavier than tellurium, r²SCAN's split-off energies were typically 5% under the measured ones (in Carrier and Wei, arXiv:cond-mat/0403409), while its gaps are usually too narrow, and its spin splittings have had only one test against measurement (Sakano et al., arXiv:1205.3005)."}, "notes": ["The bands, and so the gap, were made self-consistent with spin–orbit coupling, with no atom moved.", "Coordinates of k are in the reciprocal axes of the conventional cell."], "caution": "The crystal's structure or ground state is in some doubt; see the notes after the results.", "values": {"r²SCAN_gap_without_the_coupling_eV": 0.55, "r²SCAN_gap_with_the_coupling_eV": 0.54, "valence_top_at": "near k = (0.39, 0.14, 0.54)", "conduction_bottom_at": "near k = (0.18, 0.15, −0.31)", "valence_spin_splitting_meV": 9, "conduction_spin_splitting_meV": 9}, "structure": {"cell": {"a": 5.039, "b": 5.611, "c": 6.911, "alpha": 76.69, "beta": 69.39, "gamma": 89.98}, "sites": [["Mg", "1a", 0, 0, 0], ["Nb", "1a", 0.1622, 0.4451, 0.6221], ["Nb", "1a", 0.3568, 0.8458, 0.2816], ["Nb", "1a", 0.6343, 0.9207, 0.6843], ["Nb", "1a", 0.8944, 0.3804, 0.2153], ["O", "1a", 0.009, 0.7988, 0.5483], ["O", "1a", 0.1008, 0.6855, 0.1521], ["O", "1a", 0.1835, 0.1491, 0.1722], ["O", "1a", 0.3172, 0.1258, 0.7226], ["O", "1a", 0.419, 0.6434, 0.714], ["O", "1a", 0.506, 0.4953, 0.3419], ["O", "1a", 0.6363, 0.0183, 0.3374], ["O", "1a", 0.6565, 0.8931, 0.9551], ["O", "1a", 0.8968, 0.2857, 0.5337], ["O", "1a", 0.8962, 0.3755, 0.944]], "relaxed_in": "r²SCAN", "starting_structure": "a calculated one from the Materials Project"}, "ground_state": {"method": "r²SCAN", "program": "dft", "energy_above_hull_meV_per_atom": 73, "magnetic_order": "none"}, "notes_on_the_results": {"notes": ["Without the coupling, neither edge is a threefold level that lies clear of the other bands, so no split-off energy is given.", "Spins at the valence edge: the band's two branches lie 8.6 meV apart. The edge is a valley away from the k-points at which time reversal makes them meet, so it has no linear coefficient.", "Spins at the conduction edge: the band's two branches lie 8.6 meV apart. The edge is a valley away from the k-points at which time reversal makes them meet, so it has no linear coefficient. Of such points the band comes nearest to the edge at the zone-boundary point k = (0, 0, 0.5), 40 meV higher, near which its branches part by 2αk, with α of 0.06 eV Å roughly across [1 −3 −3] and next to nothing along it.", "The remaining notes are on the crystal's structure and ground state.", "Learned potentials relaxed some other structures of this formula and put them higher, and DFT didn't calculate them, so one may still be lower.", "At its size, the gap in r²SCAN is typically 20 to 40% too narrow, by our tests, and can be under half the real one."]}, "run_times": {"this_property": ["r²SCAN+SOC single point with band energies (15 atoms, 96 k-points, with a search for the band edges over many further k-points): 4.7 min on 16 vCPUs (AMD EPYC)."]}}